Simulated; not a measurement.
{"formula": "LuAg2ScO4", "space_group": "P-3m1", "property": "relaxed structure and formation energy", "method": {"name": "r²SCAN", "program": "dft", "known_error": "On oxides and halides in our tests, it missed measured formation enthalpies by 0.07 eV per atom and volumes by 1% on average. Its competing phases and elements may have used any of our builds. Put on one zero, their energies agreed within 0.13 meV per atom in nine of ten, but about one magnetic run in fifty ended in another state."}, "notes": ["A learned potential took the relaxation's first steps, and DFT finished it. No distortion of lower symmetry was looked for, except any that an order of spins or orbitals brings, so the crystal may be unstable against one.", "The hull is built from a list of measured and predicted phases of these elements, in the same method. Most of those were relaxed by a learned potential and then loosely by DFT, which in a few left the potential's cell as it was.", "In our tests the cohesive energies of 22 transition metals missed by 0.4 eV per atom on average, and a compound carries its elements' errors in proportion.", "A label such as O1 counts that element's sites, in the structure's order.", "Our list of phases has no other structure of this formula, so none was compared.", "r²SCAN puts Cu's and Ag's filled d levels too high, so such a compound's gap is typically 0.8 to 1.5 eV too narrow, and can close."], "structure": {"cell": {"a": 3.302, "c": 12.443}, "sites": [["Ag", "2d", "1/3", "2/3", 0.2545], ["Lu", "1a", 0, 0, 0], ["Sc", "1b", 0, 0, 0.5], ["O", "2d", "1/3", "2/3", 0.0879], ["O", "2d", "1/3", "2/3", 0.4209]], "relaxed_in": "r²SCAN", "before_relaxation": {"source": "a calculated one from the Open Quantum Materials Database", "space_group": "P-3m1", "cell": {"a": 3.276, "c": 12.487}, "sites": [["Ag", "2d", "1/3", "2/3", 0.2535], ["Lu", "1a", 0, 0, 0], ["Sc", "1b", 0, 0, 0.5], ["O", "2d", "1/3", "2/3", 0.0868], ["O", "2d", "1/3", "2/3", 0.4201]]}}, "values": {"formation_energy_eV_per_atom": -2.467, "energy_above_hull_meV_per_atom": 18, "cohesive_energy_eV_per_atom": 5.65, "band_gap_eV": 2.54, "gap_is_direct": false, "least_direct_gap_eV": 2.81, "density_g_per_cm3": 7.06, "volume_Å3_per_atom": 14.69, "magnetic_order": "none", "dimensions_of_bonding": 3, "is_polar": false, "nearest_neighbours_Å": {"Ag–O": 2.07, "Sc–O": 2.15, "Lu–O": 2.2}, "neighbours": {"Ag": "2 O at 2.07 Å (180° apart)", "Lu": "6 O at 2.20 Å [LuO₆ octahedron, angles 83 to 97°]", "Sc": "6 O at 2.15 Å [ScO₆ octahedron, angles 79 to 101°]", "O1": "1 Ag at 2.07 Å and 3 Lu at 2.20 Å", "O2": "1 Ag at 2.07 Å and 3 Sc at 2.15 Å"}, "shortest_distances_of_other_pairs_Å": {"Ag–Ag": 3.3, "Lu–Lu": 3.3, "Sc–Sc": 3.3, "Ag–Sc": 3.6, "Ag–Lu": 3.7}, "lowest_mixture_of_other_formulas": [{"formula": "LuAgO2", "space_group": "R-3m", "share_of_atoms": 0.5, "formation_energy_eV_per_atom": -2.472, "structure_is_from": "the Materials Project"}, {"formula": "AgScO2", "space_group": "P6_3/mmc", "share_of_atoms": 0.5, "formation_energy_eV_per_atom": -2.498, "structure_is_from": "the Materials Project"}], "energy_above_that_mixture_meV_per_atom": 18}, "notes_on_the_results": {"notes": ["Through its 6 O, Lu shares edges with 6 Lu. Through its 6 O, Sc shares edges with 6 Sc. That count leaves out Ag.", "The formation energy is relative to fcc Ag, hcp Lu (ferromagnetic in r²SCAN, unlike the real metal; the moments lower that metal by about 25 meV per Lu atom), hcp Sc (ferromagnetic in r²SCAN, unlike the real metal; the moments lower that metal by about 40 meV per Sc atom) and O₂ molecules.", "No moments survive from a start with parallel spins.", "The band gap is indirect, from M to Γ. The least direct gap lies at Γ."]}, "run_times": {"relaxation_and_ground_state": ["The learned potential PET-MAD, first guess at the structure, which DFT may not use (8 atoms): 10 s on 4 vCPUs (Intel Xeon).", "r²SCAN single point, 2 runs (8 atoms): 11 s (98 k-points, spin-polarised) and 11 s (363 k-points) on 4 vCPUs (Intel Xeon).", "r²SCAN relaxation (8 atoms, 98 k-points, 5 steps): 12 s on 4 vCPUs (Intel Xeon).", "r²SCAN single point with band energies, 2 runs (8 atoms, 98 k-points): 7 s (bands at 21 k-points) and 13 s (bands at 80 k-points) on 4 vCPUs (Intel Xeon).", "Together these used 4.3 vCPU-minutes."]}}